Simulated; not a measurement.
{"material": "amorphous Ni₆₀Co₂₄B₁₆", "nominal_atomic_percent": {"B": 16.0, "Co": 24.0, "Ni": 60.0}, "how_its_cells_were_made": "The learned potential PET-OMat-S 1.0 cooled 4 melts of about 100 atoms (starting temperature 2700 to 2800 K) at 74 to 78 K/ps, with its pressure corrected to DFT's, to 45% of their starting temperature, and then to 300 K in a few ps. VASP, in r²SCAN at one k-point, with collinear spin from a ferromagnetic start, then relaxed each glass's atoms and volume at 0 K. So fast a quench leaves more disorder than a real glass has, and the composition may really crystallise or unmix.", "cell": "Number 2 of 4. One cell's values scatter about the glass's.", "atoms_in_the_cell": {"B": 16, "Co": 24, "Ni": 60}, "structure": {"method": "A learned potential's quench, relaxed in r²SCAN by VASP.", "cubic_cell_side_angstrom": 9.972, "positions_angstrom": {"B": [[2.6, 8.64, 1.52], [9.92, 8.86, 0.57], [6.24, 3.19, 2.66], [0.58, 0.15, 3.22], [5.99, 5.21, 0.35], [4.89, 3.55, 5.38], [8.14, 0.4, 8.53], [8.61, 3.46, 9.67], [8.24, 4.58, 5.5], [2.0, 5.06, 4.68], [8.73, 9.15, 5.64], [2.53, 9.88, 8.78], [1.04, 3.63, 1.9], [3.46, 2.55, 0.75], [3.08, 2.92, 7.62], [1.7, 6.1, 9.58]], "Co": [[0.56, 6.56, 7.63], [6.55, 1.97, 8.6], [6.24, 7.23, 0.38], [0.68, 5.74, 1.5], [6.83, 8.45, 2.32], [2.88, 7.32, 3.63], [7.55, 0.78, 6.56], [9.04, 4.13, 1.75], [2.92, 6.95, 8.06], [1.74, 8.33, 9.75], [1.36, 1.48, 4.72], [6.93, 9.69, 4.3], [4.94, 8.53, 4.21], [5.3, 0.06, 6.03], [4.79, 6.28, 2.73], [3.99, 5.32, 4.71], [7.69, 6.89, 8.22], [4.82, 2.2, 6.86], [8.65, 7.03, 1.79], [4.52, 7.13, 5.92], [2.13, 6.79, 5.86], [5.05, 0.55, 3.0], [3.73, 1.31, 4.78], [2.75, 3.35, 5.62]], "Ni": [[6.9, 3.41, 0.7], [9.7, 7.09, 9.66], [2.59, 1.0, 6.95], [0.68, 6.4, 3.96], [8.88, 9.64, 2.12], [0.25, 4.67, 9.21], [6.6, 6.85, 4.17], [8.88, 2.26, 8.11], [8.67, 8.04, 3.96], [8.58, 5.49, 3.81], [0.29, 0.28, 8.98], [2.34, 4.18, 0.44], [6.05, 9.89, 0.62], [4.5, 0.82, 8.81], [0.7, 8.85, 4.85], [5.22, 1.98, 1.19], [4.34, 3.14, 3.46], [8.88, 6.7, 5.92], [8.6, 4.7, 7.52], [5.41, 7.04, 8.0], [6.9, 3.3, 6.44], [2.29, 4.73, 8.01], [8.03, 5.42, 0.01], [3.45, 0.4, 0.88], [2.38, 2.25, 2.38], [8.97, 0.8, 4.39], [6.91, 8.18, 6.18], [8.95, 8.71, 7.55], [9.83, 1.93, 2.51], [2.98, 9.08, 5.41], [2.57, 4.83, 2.79], [4.26, 5.67, 9.51], [4.5, 8.45, 1.96], [8.08, 8.84, 9.91], [9.23, 2.81, 5.78], [3.92, 8.95, 7.49], [0.85, 8.15, 2.34], [8.13, 3.16, 3.73], [1.04, 2.82, 7.36], [7.23, 1.37, 2.46], [0.55, 4.84, 6.02], [6.26, 4.48, 4.28], [2.32, 1.87, 9.23], [6.87, 5.39, 2.14], [0.65, 3.75, 3.87], [1.45, 8.78, 7.3], [2.6, 9.78, 3.19], [0.07, 0.65, 6.55], [4.47, 4.71, 7.02], [4.63, 4.27, 1.45], [4.2, 8.35, 9.65], [0.39, 2.57, 0.28], [8.3, 1.37, 0.33], [2.88, 6.68, 1.18], [6.63, 5.75, 6.33], [6.36, 9.3, 8.24], [4.4, 3.27, 9.1], [6.15, 1.97, 4.63], [6.35, 4.59, 8.48], [1.13, 0.35, 1.24]]}}, "density": {"method": "The volume that VASP's r²SCAN gave after the learned potential's quench.", "known_error": "Against 31 measured amorphous metals it was 3% high on average, and its root-mean-square error in a change was 9%.", "g_per_cm3": 8.56}}